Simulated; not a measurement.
{"formula": "Sr2MgAs2", "space_group": "Cmc2_1", "property": "point defect", "of": {"defect": "Fe on Mg's site"}, "method": {"name": "HSE06 supercell at one k-point, with the atoms held where r²SCAN+rVV10 left them after a search in PBEsol, and corrected for its size", "program": "VASP 6.6.1, with our DFT code for the band gap and the permittivities, and pydefect 0.10.1 for the correction", "known_error": "Twelve levels of V to Ni in five semiconductors, none an oxide or halide, lay 0.2 eV too near the valence band on average and up to 0.75."}, "notes": ["Charges from +4 to −2 were calculated, in a supercell of 50 atoms whose images lie 11.6 Å apart. There, at one mean-value k-point, away from Γ, VASP relaxed 35 defect structures with PBEsol, and then, with r²SCAN+rVV10, the best at each charge that the defect held. A relaxation stops, often at its first step in the second functional, once it is predicted to gain under 4 meV more in the first or 8 meV in the second, and that gain is counted. One that runs out of steps may have up to 50 meV left. The size correction (after Kumagai and Oba) uses a static permittivity of 13.5 to 14.2 by axis.", "VASP then ran HSE06 on four of the defect's structures and on the perfect cell, with the atoms held. Those are the states that were stable in r²SCAN or might become so, with any other spin that lay lowest in PBEsol but that neither of the two could hold, and the hybrid hasn't tested any other charge. The valence-band top is the perfect cell's highest level, moved by r²SCAN's step from its k-point to the true top, and the gap of 1.8 eV is HSE06's by our DFT code.", "Where Fe has a partly filled d or f shell, its levels are less sure, since its structures and spins come from semilocal functionals, and a hybrid too can misplace such a shell.", "An electron that might trap itself beside it wasn't sought. Only the nearest neighbours are listed, so longer bonds may be left out.", "The remaining notes are on the crystal's structure and ground state.", "The gap in r²SCAN+rVV10 is typically 20 to 30% too narrow, by our tests."], "structure": {"cell": {"a": 4.438, "b": 16.758, "c": 7.66}, "sites": [["Sr", "4a", 0, 0.0366, 0], ["Sr", "4a", 0, 0.2037, 0.3339], ["Mg", "4a", 0, 0.405, 0.1493], ["As", "4a", 0, 0.1713, 0.7329], ["As", "4a", 0, 0.44, 0.7966]], "relaxed_in": "r²SCAN+rVV10", "starting_structure": "a calculated one, made by putting other elements into a structure from the Materials Project or the Crystallography Open Database and relaxing it with the learned potential PET-OMat"}, "values": {"host_band_gap_eV": 1.85, "stable_charges": [1, 0, -1], "transition_levels": [{"charges": "+1/0", "above_valence_band_eV": 0.19, "below_conduction_band_eV": 1.66}, {"charges": "0/-1", "above_valence_band_eV": 1.62, "below_conduction_band_eV": 0.23}]}, "ground_state": {"method": "r²SCAN+rVV10", "program": "our DFT code", "energy_above_hull_meV_per_atom": 0, "magnetic_order": "none"}, "notes_on_the_results": {"notes": ["As the Fermi level rises through the gap, the defect's charge goes from +1 to 0, then −1. (+1/0) lies 0.19 eV above the valence-band top and 1.66 eV below the conduction-band bottom. (0/−1) lies 1.62 eV above the valence-band top and 0.23 eV below the conduction-band bottom.", "Counting from the valence-band top, the study from r²SCAN+rVV10's energies, in the same gap, has (+1/0) at 0.60 eV; (0/−1) at 1.44 eV.", "At a charge of 0, with four unpaired electrons and 97% of the atoms' spin on one Fe, it has 4 As at 2.51 to 2.77 Å, where Mg had 4 As at 2.64 to 2.83 Å. At a charge of −1, with three unpaired electrons and 98% of the atoms' spin on one Fe, it has 4 As at 2.58 to 2.81 Å, where Mg had 4 As at 2.64 to 2.83 Å. At a charge of +1, with five unpaired electrons and 89% of the atoms' spin on one Fe, it has 4 As at 2.49 to 2.61 Å, where Mg had 4 As at 2.64 to 2.83 Å."]}, "run_times": {"this_property": ["Our DFT code, r²SCAN single point, 2 runs (10 atoms): 8 s (45 k-points) and 20 s (160 k-points) on 4 vCPUs (AMD EPYC).", "Our DFT code, r²SCAN single point with band energies, 3 runs (10 atoms): from 11 s (45 k-points, bands at 9 k-points) to 27 s (45 k-points, bands at 62 k-points) on 4 vCPUs (AMD EPYC), summing to 53 s.", "Our DFT code, HSE06 single point with band energies (10 atoms, 45 k-points, bands at 3 k-points): 84 s on 16 vCPUs (AMD EPYC).", "Our DFT code, r²SCAN DFPT Γ-point phonons, permittivity and Born charges with their ground state (10 atoms, 48 k-points, 324-point k-mesh for the density and further k-points of its own for the field's response): 1.7 min on 16 vCPUs (AMD EPYC).", "pydefect, finite-size charge corrections, 39 runs: 2 to 3 s each on 4 vCPUs, summing to 88 s.", "Its runs, timed or not, include those on the perfect crystal, and the semilocal search for the defect's structures."]}}